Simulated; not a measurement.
{"formula": "Li2Sm2Ge3", "space_group": "Cmcm", "property": "Bader charges", "method": {"name": "r²SCAN, with Bader's analysis of the density", "program": "our DFT code", "known_error": "In our tests on ten compounds of lanthanides with 4f in the core, our DFT code's charge on the lanthanide was 0.03 to 0.08 e higher than VASP's, and no other element's differed by more."}, "notes": ["Sites are numbered by element in the order of the structure's list, and are given only where an element's atoms differ by 0.05 e or more.", "A Bader charge is not an oxidation state: in a salt it's usually smaller, and in an alloy it also counts how the atoms share the space.", "Our own script averages the atoms' charges, and gives any maximum of the density on a bond between two like atoms of a non-metal or metalloid to those atoms.", "Electrons between the atoms, as in an electride, count as an atom's unless the density has a maximum there.", "The remaining notes are on the crystal's structure and ground state.", "Sm is calculated as trivalent, with its 4f electrons held in the core, so their moment and levels are left out. Its PAW file is pslibrary's, regenerated with an added f projector that was set by agreement with VASP."], "structure": {"cell": {"a": 4.384, "b": 18.517, "c": 6.863}, "sites": [["Li", "8f", 0, 0.1914, 0.0613], ["Sm", "4c", 0, 0.3426, 0.25], ["Sm", "4c", 0, 0.5528, 0.25], ["Ge", "4c", 0, 0.7204, 0.25], ["Ge", "8f", 0, 0.062, 0.567]], "relaxed_in": "r²SCAN", "starting_structure": "a measured one from the Crystallography Open Database"}, "values": {"mean_charges_e": {"Li": 0.83, "Sm": 1.44, "Ge": -1.51}, "charges_of_unlike_sites_e": {"Sm1": 1.4, "Sm2": 1.48, "Ge1": -2.24, "Ge2": -1.15}, "mean_basin_volumes_Å3": {"Li": 3.4, "Sm": 20.6, "Ge": 30.4}}, "ground_state": {"method": "r²SCAN", "program": "our DFT code", "energy_above_hull_meV_per_atom": 0, "magnetic_order_without_4f_moments": "none"}, "run_times": {"this_property": ["Our DFT code, r²SCAN single point with Bader charges (14 atoms, 360 k-points): 16 s on 16 vCPUs (AMD EPYC)."]}}